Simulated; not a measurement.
{"formula": "Ca2Au4Zn3Al", "space_group": "P-4m2", "property": "plasma frequency and Fermi velocity", "method": {"name": "r²SCAN", "program": "The DFT code and BoltzTraP2 26.3.1", "known_error": "In our tests on 28 metals, its plasma frequencies missed the measured ones by 13% in the median and were mostly too high, most of all in the magnets Fe and FeSn, at 1.7 and 2.6 times the measured."}, "notes": ["BoltzTraP2 interpolated the bands from 654 irreducible k-points. The sums over the Fermi surface are at 300 K, without spin–orbit coupling. The plasma frequency is Drude's, unscreened. All electrons are taken to have one mean free path λ, which isn't calculated. Correlations that make electrons heavier are left out."], "structure": {"cell": {"a": 4.347, "c": 10.637}, "sites": [["Ca", "2g", 0, 0.5, 0.2437], ["Au", "1a", 0, 0, 0], ["Au", "1b", 0.5, 0.5, 0], ["Au", "2g", 0, 0.5, 0.6326], ["Zn", "1c", 0.5, 0.5, 0.5], ["Zn", "2g", 0, 0.5, 0.8685], ["Al", "1d", 0, 0, 0.5]], "relaxed_in": "r²SCAN", "starting_structure": "a calculated one from the Alexandria database"}, "values": {"plasma_frequency_eV": 5.05, "rms_fermi_velocity_1e5_m_per_s": 6.79, "resistivity_times_mean_free_path_1e-16_ohm_m2": 13.9, "lowest_plasma_frequency_eV": 3.91, "highest_plasma_frequency_eV": 5.53, "resistivity_times_mean_free_path_along_best_axis_1e-16_ohm_m2": 11.4, "resistivity_times_mean_free_path_along_worst_axis_1e-16_ohm_m2": 24.7}, "ground_state": {"method": "r²SCAN", "program": "dft", "energy_above_hull_meV_per_atom": 31, "magnetic_order": "none"}, "notes_on_the_results": {"notes": ["The plasma frequency is 5.53 eV in the ab plane and 3.91 along c, with a root mean square of 5.05. On their own k-mesh, these sums have 0.43 states per eV and atom at the Fermi level.", "The resistivity times λ is 11.4 × 10⁻¹⁶ Ω m² in the ab plane and 24.7 along c, with a harmonic mean of 13.9."]}, "run_times": {"this_property": ["r²SCAN single point with band energies (10 atoms, 256 k-points, bands at 50 k-points): 35 s on 4 vCPUs (AMD EPYC).", "r²SCAN single point with band energies, 6 runs (10 atoms, 256 k-points): from 14 s (bands at 105 k-points) to 40 s (bands at 320 k-points) on 16 vCPUs (AMD EPYC), summing to 2.8 min.", "BoltzTraP2, band interpolation and Boltzmann transport, 4 runs (10 atoms, 10 bands): from 7 s (252 irreducible k-points) to 9 s (654 irreducible k-points) on 4 vCPUs (AMD EPYC), summing to 32 s.", "Together these used 49 vCPU-minutes."]}}